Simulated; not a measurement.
{"formula": "YTi2Rh4Al", "space_group": "R-3m", "property": "electric field gradients and quadrupole couplings", "method": {"name": "r²SCAN", "program": "dft", "known_error": "In our tests on 74 crystals, 83 quadrupole couplings of various elements lay typically 10% from the measured ones, and within 25% four times in five, though small ones can be far off."}, "notes": ["The gradients are for atoms at rest. Vzz is the tensor's principal value of largest size. A coupling is the size of eQVzz/h, for the isotope's tabulated quadrupole moment Q (Stone, IAEA, INDC(NDS)-0833, 2021). A site's number counts its element's sites in the structure's order."], "caution": "Some of these results are doubtful; see the notes after them.", "values": {"sites": {"Y": {"Vzz_1e21_V_per_m2": 0.27, "asymmetry": 0.0}, "Ti": {"Vzz_1e21_V_per_m2": 2.99, "asymmetry": 0.0, "isotope": "49Ti", "quadrupole_coupling_size_MHz": 17.8, "highest_NQR_line_MHz": 3.82}, "Rh1": {"Vzz_1e21_V_per_m2": 2.02, "asymmetry": 0.0}, "Rh2": {"Vzz_1e21_V_per_m2": -1.52, "asymmetry": 0.0}, "Al": {"Vzz_1e21_V_per_m2": -1.29, "asymmetry": 0.0, "Vzz_axis": "along c (towards a neighbouring Rh)", "isotope": "27Al", "quadrupole_coupling_size_MHz": 4.58, "highest_NQR_line_MHz": 1.37}}}, "structure": {"cell": {"a": 4.327, "c": 23.733}, "sites": [["Y", "3a", 0, 0, 0], ["Ti", "6c", 0, 0, 0.2405], ["Rh", "6c", 0, 0, 0.1305], ["Rh", "6c", 0, 0, 0.3949], ["Al", "3b", 0, 0, 0.5]], "relaxed_in": "r²SCAN", "starting_structure": "a calculated one from the Alexandria database"}, "ground_state": {"method": "r²SCAN", "program": "dft", "energy_above_hull_meV_per_atom": 92, "magnetic_order": "none"}, "notes_on_the_results": {"notes": ["By Löwdin's projections, Al's p orbital along the axis of Vzz holds 0.83 electrons, and the two across it 0.80 each on average. These counts move charge from anions to cations, so they compare only between sites with like neighbours, and to about 0.03 electron. In our tests an imbalance of under 0.2 electron followed the gradient poorly.", "At Y, Ti, Rh1 and Rh2, a coarser mesh of k-points may change the gradient by up to a quarter, or by 0.04 × 10²¹ V/m² where it is small."]}, "run_times": {"this_property": ["r²SCAN single point with electric field gradients, 2 runs (8 atoms): 8 s (1,728 k-points) and 14 s (3,200 k-points) on 16 vCPUs (AMD EPYC).", "r²SCAN single point (8 atoms, 864 k-points): 29 s on 4 vCPUs (Intel Xeon).", "Together these used 7.8 vCPU-minutes."]}}